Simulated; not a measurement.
{"formula": "CsBiGeS4", "space_group": "P2_1/c", "property": "relaxed structure and ground state", "method": {"name": "MS2", "program": "VASP 6.6.1", "in_general": "The crystal is relaxed with density functional theory in VASP, a plane-wave PAW code, using MS2, a meta-GGA functional, with spin. DFT starts from a learned potential's guess (PET-MAD or PET-OMat) where that lies near the starting structure, and from the starting structure too where the guess goes far. A few collinear magnetic orders are tried wherever a moment survives, and the relaxation keeps the starting symmetry unless such an order lowers it. All this is at 0 K, for perfectly ordered crystals, without zero-point energy, spin–orbit coupling, a Hubbard U or long-range dispersion forces. VASP gives the energies, forces and stresses, and our own optimiser moves the atoms and the cell, with the stress corrected for the finite cutoff. In our tests, runs on one structure settled in states up to 0.17 eV per atom apart, and volumes were up to 8% too small.", "caveats": ["Spin–orbit coupling, which is left out, may narrow this gap. In our tests on 266 insulators with bismuth, pooled over methods from PBE and r²SCAN to hybrids and G₀W₀, it took 0.45 eV off the gap in the median, and up to 1.7."]}, "structure": {"cell": {"a": 6.605, "b": 6.923, "c": 19.339, "beta": 112.1}, "sites": [["Cs", "4e", 0.2101, 0.2503, 0.467], ["Bi", "4e", 0.3184, 0.7023, 0.2764], ["Ge", "4e", 0.1208, 0.2255, 0.6651], ["S", "4e", 0.1457, 0.1609, 0.7806], ["S", "4e", 0.2274, 0.7522, 0.4061], ["S", "4e", 0.3048, 0.5129, 0.1416], ["S", "4e", 0.2982, 0.0132, 0.153]], "relaxed_in": "MS2", "starting_structure": "a measured one from the Crystallography Open Database", "before_relaxation": {"space_group": "P2_1/c", "cell": {"a": 6.547, "b": 6.928, "c": 18.888, "beta": 110.17}, "sites": [["Cs", "4e", 0.2272, 0.2452, 0.4649], ["Bi", "4e", 0.3212, 0.6867, 0.2776], ["Ge", "4e", 0.1243, 0.2187, 0.6595], ["S", "4e", 0.1519, 0.1623, 0.779], ["S", "4e", 0.2212, 0.7455, 0.409], ["S", "4e", 0.2991, 0.5276, 0.1351], ["S", "4e", 0.3047, 0.0183, 0.148]]}}, "values": {"volume_Å3_per_atom": 29.26, "density_g_per_cm3": 4.4, "formation_energy_eV_per_atom": -0.745, "band_gap_eV": 2.16, "least_direct_gap_eV": 2.32, "magnetic_order": "none"}, "measured": ["Measured at 153 K: a = 6.547 Å, b = 6.928 Å, c = 18.888 Å and β = 110.17° (Yao et al., Inorganic Chemistry, 2002; COD 4319065). The relaxed volume is 1.9% larger. In the measured cell, the relaxed fractional coordinates put every atom within 0.16 Å of its measured place."], "notes_on_the_results": {"notes": ["Relaxed CsBiGeS₄: space group P2_1/c, 28 atoms in the primitive cell, 29.26 Å³ per atom, 4.40 g/cm³", "Neighbours: Cs has 8 S at 3.52 to 3.79 Å [1 more S at 4.44 Å]. Bi has 7 S at 2.72 to 3.22 Å. Ge has 4 S (2 at 2.20, 1 at 2.21 and 1 at 2.22 Å) [GeS₄ tetrahedron, angles 103 to 117°]. S1 has 1 Ge at 2.22 Å, 2 Bi at 2.77 and 2.99 Å and 1 Cs at 3.52 Å. S2 has 1 Ge at 2.20 Å, 1 Bi at 2.81 Å (Ge–S–Bi 89°) and 3 Cs (1 at 3.60, 1 at 3.66 and 1 at 3.68 Å). S3 has 1 Ge at 2.20 Å, 2 Bi at 2.89 and 3.22 Å and 2 Cs at 3.65 and 3.68 Å. S4 has 1 Ge at 2.21 Å, 2 Bi at 2.72 and 3.18 Å and 2 Cs at 3.76 and 3.79 Å. The shortest Bi–Ge distance is 3.48 Å.", "Formation energy: −0.745 eV per atom, from bcc Cs (space group Im-3m), rhombohedral Bi (space group R-3m), Ge (space group Fd-3m) and orthorhombic S₈ (space group Fddd).", "Magnetism: no moments survive from a start with parallel spins.", "Band gap (MS2): 2.16 eV, indirect, from a point near k = (0.23, 0.17, 0.21) to the zone-boundary point k = (0.5, 0, −1). The least direct gap is 2.32 eV, at the zone-boundary point k = (0.5, 0, −1). Spin–orbit coupling, which is left out, may narrow this gap. In our tests on 266 insulators with bismuth, pooled over methods from PBE and r²SCAN to hybrids and G₀W₀, it took 0.45 eV off the gap in the median, and up to 1.7. Here k is in the reciprocal axes of the conventional cell."]}, "run_times": {"this_calculation": ["VASP, MS2 single point, 2 runs (28 atoms): 6.2 min (9 k-points, spin-polarised, light settings) and 8.6 min (32 k-points) on 16 vCPUs (Intel Xeon).", "The learned potential PET-OMat, finite-difference Hessian to precondition DFT's relaxation (28 atoms): 10 s on 4 vCPUs (Intel Xeon).", "VASP, MS2 relaxation (28 atoms, 9 k-points, 3 steps): 14 min on 16 vCPUs (Intel Xeon).", "VASP, MS2 single point with band energies (28 atoms, 12 k-points, bands at 83 k-points): 38 min on 16 vCPUs (Intel Xeon).", "Together these used 18 vCPU-hours."]}}